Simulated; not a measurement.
{"formula": "W6Mo3Cr", "space_group": "P2_1/m", "property": "electric field gradients and quadrupole couplings", "method": {"name": "r²SCAN", "program": "dft", "known_error": "In our tests on 74 crystals, 83 quadrupole couplings of various elements lay typically 10% from the measured ones, and within 25% four times in five, though small ones can be far off."}, "notes": ["The gradients are for atoms at rest. Vzz is the tensor's principal value of largest size. A coupling is the size of eQVzz/h, for the isotope's tabulated quadrupole moment Q (Stone, IAEA, INDC(NDS)-0833, 2021). A site's number counts its element's sites in the structure's order.", "Spin–orbit coupling is left out, which can move the gradients at and beside W. In our tests it moved some heavy elements' by next to nothing, and Bi's in Bi₂Se₃ by over half.", "We haven't compared a gradient at W1, W2, W3, W4, W5 and W6 with measurement, so the known error doesn't cover it.", "The remaining notes are on the crystal's structure and ground state.", "r²SCAN puts the magnetic metals Cr, Fe and Co too low in energy beside many of their compounds, so one that has been made can seem unstable, most of all where that element is among its competing phases."], "caution": "Some of these results are doubtful; see the notes after them.", "structure": {"cell": {"a": 7.681, "b": 4.434, "c": 9.406, "beta": 105.8}, "sites": [["W", "2e", 0.049, 0.25, 0.3993], ["W", "2e", 0.2573, 0.25, 0.9999], ["W", "2e", 0.3508, 0.25, 0.2969], ["W", "2e", 0.4503, 0.25, 0.6033], ["W", "2e", 0.6453, 0.25, 0.1936], ["W", "2e", 0.8485, 0.25, 0.8026], ["Mo", "2e", 0.1528, 0.25, 0.702], ["Mo", "2e", 0.7494, 0.25, 0.5002], ["Mo", "2e", 0.9479, 0.25, 0.0987], ["Cr", "2e", 0.5491, 0.25, 0.9025]], "relaxed_in": "r²SCAN", "starting_structure": "a calculated one from the Alexandria database"}, "values": {"sites": {"W1": {"Vzz_1e21_V_per_m2": 1.28, "asymmetry": 0.66}, "W2": {"Vzz_1e21_V_per_m2": -2.86, "asymmetry": 0.08}, "W3": {"Vzz_1e21_V_per_m2": -2.8, "asymmetry": 0.03}, "W4": {"Vzz_1e21_V_per_m2": 2.57, "asymmetry": 0.09}, "W5": {"Vzz_1e21_V_per_m2": -2.49, "asymmetry": 0.56}, "W6": {"Vzz_1e21_V_per_m2": 3.06, "asymmetry": 0.42}, "Mo1": {"Vzz_1e21_V_per_m2": 1.2, "asymmetry": 0.17, "isotope": "95Mo", "quadrupole_coupling_size_MHz": 0.639, "highest_NQR_line_MHz": 0.191}, "Mo2": {"Vzz_1e21_V_per_m2": null}, "Mo3": {"Vzz_1e21_V_per_m2": 1.45, "asymmetry": 0.22, "isotope": "95Mo", "quadrupole_coupling_size_MHz": 0.774, "highest_NQR_line_MHz": 0.23}, "Cr": {"Vzz_1e21_V_per_m2": -0.83, "asymmetry": 0.22, "Vzz_axis": "at 55° to its shortest bond (to W)", "isotope": "53Cr", "quadrupole_coupling_size_MHz": 3.0, "highest_NQR_line_MHz": 1.51}}}, "ground_state": {"method": "r²SCAN", "program": "dft", "energy_above_hull_meV_per_atom": 54, "magnetic_order": "none"}, "notes_on_the_results": {"notes": ["In 10²¹ V/m², Vzz comes out as +0.08 (asymmetry 0.82) at Mo2. That isn't given as a value, since it changes much with the k-points.", "At Cr, a coarser mesh of k-points changes the gradient by 8%.", "By Löwdin's projections, Cr's d orbitals hold 5.21 electrons, and dxy + dx²−y² − (dxz + dyz)/2 − dz² is −0.03, with z along the axis of Vzz. These counts move charge from anions to cations, so they compare only between sites with like neighbours, and to about 0.03 electron. A positive imbalance makes Vzz more positive, but uneven p orbitals, which aren't counted, often outweigh it.", "At W1, W2, W3, W4, W5, W6, Mo1 and Mo3, a coarser mesh of k-points may change the gradient by up to a quarter, or by 0.04 × 10²¹ V/m² where it is small.", "Where the asymmetry is near 1, Vzz's sign and axis say little."]}, "run_times": {"this_property": ["r²SCAN single point with electric field gradients, 2 runs (20 atoms): 54 s (280 k-points) and 76 s (588 k-points) on 16 vCPUs (Intel Xeon).", "r²SCAN single point (20 atoms, 280 k-points): 64 s on 16 vCPUs (Intel Xeon).", "Together these used 52 vCPU-minutes."]}}